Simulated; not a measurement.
{"sort": "dissociative adsorption", "process": "Steps of this sort occur in chemical vapour and atomic layer deposition. These molecules and this surface are one of many combinations that were calculated for comparison, and need not be a working process.", "equation": "GaMe₃ → GaMe₂* + Me*", "notation": "A star marks what is bound to the surface. Me is methyl.", "molecules": ["GaMe₃, trimethylgallium (TMGa)"], "series": [{"series": "on several surfaces: GaMe₃ dissociates at its bond to Me", "what_changes": "the surface"}, {"what_changes": "the central atom M", "here": "Ga"}], "method": {"slab": "The slab was cut from the bulk crystal, with 3 atomic layers. The lowest is held at the bulk's places. The best arrangements from annealing with the learned potential PET-MAD-S were at most 0.01 eV lower in DFT. The cell has r²SCAN+rVV10's own lattice constants. Real cubic TaN has vacancies. This perfect, thin slab distorts, which lifts one top N in four and lowers the energy by about 0.17 eV for each top Ta. That pattern is this cell's, not a measured one, and an adsorbate can change it. For this record DFT relaxed all but the 32 held atoms of the slab's 96 (Ta₄₈N₄₈), in a periodic cell of 12.41 by 12.41 Å at 90° (1.54 nm²) that is 22.5 Å high.", "dft": "Plane-wave PAW DFT in our DFT code, with a cutoff of 510 eV (around which the plane waves fade out), a 3×3 mesh of k-points centred on Γ, Gaussian smearing of 0.2 eV and a dipole correction. Each gas is one molecule in a box, at the same cutoff. Structures were converged on r²SCAN+rVV10's own forces, to 0.03 eV/Å unless a doubt says otherwise, by our optimiser, in which a learned potential only chooses the next point. Each energy is then a single point with a search for lower electronic states, magnetic ones included. The values in rev-vdW-DF2 and RPBE are such single points on r²SCAN+rVV10's structures, and not those methods' own minima or saddles. RPBE has no dispersion term, so can put a state that dispersion binds, as it does a large adsorbed molecule, far too high.", "search": "Paths were searched with the potential PET-MAD (PET-MAD-S 1.6, learned from r²SCAN without spin), with D3(BJ) added. From 16 choices of reacting atoms it relaxed 224 poses with the bonds half made, tried to climb from 36 of them to saddles, and drove the bonds from 20 other starts, and found 19 paths, repeats included. The choices were of these sorts: with the molecule's Ga brought to an N atom bonded to five Ta, and its C to a Ta atom bonded to five N; over one Ta atom; with the molecule's Ga brought to a Ta atom bonded to five N, and its C to a Ta atom bonded to five N. A second learned potential made 167 further searches for saddles and relaxed 200 poses of the adsorbed gas. The path that is given began as the second potential's proposal. One of the lowest paths was then tried in DFT. Each saddle has a negative curvature in DFT, and was followed down on both sides. A lower path, or another reaction altogether, may exist. Any barrier between the gas and the path's start wasn't searched for in DFT.", "zero_point_terms": "They are harmonic, from the vibrations of 19 atoms at and around the reacting bonds, with all the others held. Each is for r²SCAN+rVV10's own states, and needn't suit a method whose value is between others.", "warnings": "The optimiser's points go through the program's interface for dynamics, which can warn of a trajectory's energy whenever the search jumps to an unrelated structure. A real change of electronic state at a given structure shows against its single point, and is then listed as a doubt."}, "known_errors": ["This sort of step missed our check against measurements. Against 10 barriers from the gas to the dissociation of H₂, CH₄ and NH₃ on elemental metals, derived from experiments, r²SCAN+rVV10 was off by 0.34 eV on average (55% of their mean size), and too low in 9. Of 24 differences over 0.3 eV between those cases, r²SCAN+rVV10 had the right sign in 24, and was off by 0.26 eV (35%) on average. Most of the references are for a rigid face, where ours relaxes. That of H₂ on Ru is on the way in from the gas, where ours is a later saddle. No precursor was checked.", "In 97 random steps of this kind, searched with one potential, a second search with twice the tries found a path more than 0.1 eV lower, or one with no barrier, in 16, where barriers averaged 0.9 eV. Three slower ones hadn't ended, and neither search can find a mechanism that wasn't among its routes.", "On our structures, mostly of non-metals, VASP's single points repeated 133 of r²SCAN+rVV10's barriers to 0.008 eV on average (1% of their mean size), and 159 reaction energies to 0.012 eV (1%). A finer k-mesh moved such values by under 0.01 eV on average (under 1%), and by 0.17 eV at most.", "This face's energies depend on the slab's thickness. Molecules and reactions weren't tested so. ", "Energies are electronic ones, extrapolated to no smearing, with no zero-point, thermal or entropy terms and no spin–orbit coupling. They hold for this slab and coverage, and the slab's size wasn't varied for this case."], "doubts": ["Some of these results are doubtful; see the notes after them."], "reacting_bonds": {"site_and_mechanism": "over one Ta atom", "bonds_to_break": ["Ga97–C98"], "pairs_that_the_search_drew_together": ["Ga97–Ta74", "C98–Ta74"]}, "outcome": "One saddle was found on the path.", "values": [{"quantity": "barrier", "definition": "The energy of the saddle less that of the adsorbed complex. The path itself starts 0.20 eV above the latter, and no barrier between those two was calculated.", "eV": null}, {"quantity": "saddle's energy from the gas", "definition": "The energy of the saddle less that of the reactants apart. It's negative where the saddle lies below the gas's level.", "eV": null}, {"quantity": "reverse barrier", "definition": "The energy of the saddle less that of the path's end.", "eV": {"r²SCAN+rVV10": 0.33, "rev-vdW-DF2": 0.29, "RPBE": 0.29}, "agreement": "The slab's 2 methods with dispersion span 0.04 eV, or 12% of r²SCAN+rVV10's value.", "zero_point_term_to_add_eV": {"r²SCAN+rVV10": 0.01}}, {"quantity": "largest rise", "definition": "Each method's own largest rise from one state to a later one, between the reactants and the products, among the states that it calculated. In r²SCAN+rVV10 it's from the adsorbed complex to the saddle.", "eV": null}, {"quantity": "adsorption energy", "definition": "The energy of the adsorbed complex less that of the reactants apart. It's negative where the gas binds, before it reacts. Only places near the reacting sites were searched.", "eV": {"r²SCAN+rVV10": -1.79, "rev-vdW-DF2": -1.31, "RPBE": 0.23}, "agreement": "The slab's 2 methods with dispersion agree on the sign, and span 0.48 eV, or 27% of r²SCAN+rVV10's value. RPBE, without dispersion, has the opposite sign to r²SCAN+rVV10.", "zero_point_term_to_add_eV": {"r²SCAN+rVV10": 0.08}}, {"quantity": "reaction energy", "definition": "The energy of the path's end less that of the reactants apart. It's negative where the step releases energy. The product is the minimum in which this path ends, and may not be the lowest.", "eV": {"r²SCAN+rVV10": -1.65, "rev-vdW-DF2": -1.05, "RPBE": 0.62}, "agreement": "The slab's 2 methods with dispersion agree on the sign, and span 0.60 eV, or 36% of r²SCAN+rVV10's value. RPBE, without dispersion, has the opposite sign to r²SCAN+rVV10.", "zero_point_term_to_add_eV": {"r²SCAN+rVV10": 0.05}}, {"quantity": "reaction energy to the lowest product found", "definition": "The same equation's energy, to the lowest product of a separate search over sites and conformers, which a learned potential proposed and DFT relaxed. No path to that product was calculated. This case's series take this value. Its route or site, before it relaxed: with the molecule's Ga brought to a Ta atom bonded to five N, and its C to a Ta atom bonded to five N. In it Ta74 is bonded to N90, N86, N89, N85, N58 and C98; Ta79 is bonded to N90, C102, N91, N94, N95 and N63; Ga97 is bonded to C106, N86 and C98; C102 is bonded to H105, H104, H103 and Ta79.", "eV": {"r²SCAN+rVV10": -2.36, "rev-vdW-DF2": -1.89, "RPBE": -0.56}, "agreement": "The slab's 2 methods with dispersion agree on the sign, and span 0.47 eV, or 20% of r²SCAN+rVV10's value. RPBE, without dispersion, has the same sign as r²SCAN+rVV10."}], "notes": ["Where two minima follow each other on the path, the saddle between them wasn't located. They can differ in conformation or in bonding.", "In rev-vdW-DF2 the atoms' moments differ much from r²SCAN+rVV10's in the surface before the step, the saddle, the path's end and the adsorbed complex.", "In RPBE the atoms' moments differ much from r²SCAN+rVV10's in the surface before the step, the saddle and the adsorbed complex."], "states": {"about": "All of these are r²SCAN+rVV10's, unless a key names another method. An atom's number is its place in the cell, and a bonded neighbour is any atom within about 1.3 times the sum of the covalent radii, which at a saddle can be a mere contact. Energies count from the surface before the step, with any arriving gas far away. An imaginary wavenumber is from DFT's curvature along a direction that the optimiser's model gave, so its size is a lower limit. Atoms' moments are Hirshfeld's. Where a molecule has no bound empty level, its LUMO is a state of its box. A d band's centre is taken from 10 eV below the Fermi level to 5 eV above. The dipole is the whole cell's, and is positive where its positive end is on top.", "in_order": [{"state": "the surface before the step", "is": "a minimum", "bonded_neighbours_Å": {"Ta74": "N58 2.12, N90 2.15, N89 2.19, N86 2.20, N85 2.38"}, "bader_charges_e": {"Ta74": 1.82}, "moments_muB": {"cell": 0.12, "Ta74": -0.01}, "work_function_eV": 3.34, "d_band_centres_from_the_fermi_level_eV": {"Ta74": -0.02}, "dipole_e_Å": 0.33}, {"state": "the arriving gas", "is": "a molecule of GaC₃H₉", "lengths_Å": {"Ga97–C98": 1.96}, "bonded_neighbours_Å": {"Ga97": "C98 1.96, C102 1.96, C106 1.96"}, "bader_charges_e": {"Ga97": 1.31, "C98": -0.41}, "homo_lumo_gap_eV": {"r²SCAN+rVV10": 5.43}}, {"state": "the adsorbed complex", "is": "a minimum off the path, the lowest that was found with the gas whole, which may lie at another site", "energy_eV": -1.79, "lengths_Å": {"Ga97–C98": 1.98, "Ga97–N90": 2.03, "Ga97–Ta79": 3.01}, "bonded_neighbours_Å": {"Ta79": "N95 2.18, N94 2.18, N63 2.19, N91 2.24, N90 2.35, H107 2.24, C106 2.60", "N90": "Ga97 2.03, Ta47 2.22, Ta78 2.34, Ta79 2.35, Ta74 2.38, Ta75 2.38", "Ga97": "C98 1.98, C102 2.04, C106 2.04, N90 2.03"}, "bader_charges_e": {"Ta79": 1.89, "N90": -1.83, "Ga97": 1.37, "C98": -0.42, "sum over the atoms from the gas": -0.08}, "moments_muB": {"cell": -0.44, "Ta79": 0.0, "N90": 0.0, "Ga97": 0.0, "C98": 0.0}, "work_function_eV": 3.17, "dipole_e_Å": 0.5, "other_bonds_since_the_reactants": "Ta78–C102, Ta78–H105, Ta79–C106, Ta79–H107 and N90–Ga97 formed, and Ta33–N96, Ta42–N85 and Ta44–N87 parted"}, {"state": "the path's start", "is": "a minimum", "energy_eV": -1.59, "lengths_Å": {"Ga97–C98": 1.98, "Ga97–Ta74": 3.39, "C98–Ta74": 3.65}, "other_bonds_since_the_reactants": "Ta71–C106, Ta71–H107, Ta75–C102, Ta75–H105 and N86–Ga97 formed"}, {"state": "intermediate 1", "is": "a minimum", "energy_eV": -1.6, "lengths_Å": {"Ga97–C98": 2.09, "Ga97–Ta74": 2.92, "C98–Ta74": 2.54}, "other_bonds_since_the_reactants": "Ta75–C102 and N86–Ga97 formed"}, {"state": "the saddle", "is": "a saddle", "energy_eV": -1.32, "lengths_Å": {"Ga97–C98": 2.66, "Ga97–Ta74": 3.2, "C98–Ta74": 2.3}, "imaginary_wavenumber_per_cm": 111, "bonded_neighbours_Å": {"Ta74": "N89 2.17, N85 2.24, N90 2.25, N86 2.27, N58 2.30, C98 2.30", "Ga97": "N86 1.96, C106 1.97, C102 1.99"}, "bader_charges_e": {"Ta74": 2.02, "Ga97": 1.25, "C98": -0.46, "sum over the atoms from the gas": -0.15}, "moments_muB": {"cell": 0.93, "Ta74": 0.0, "Ga97": 0.04, "C98": 0.0}, "work_function_eV": 3.2, "dipole_e_Å": 0.46, "other_bonds_since_the_reactants": "N86–Ga97 formed"}, {"state": "the path's end", "is": "a minimum", "energy_eV": -1.65, "lengths_Å": {"Ga97–C98": 3.43, "Ga97–Ta74": 3.81, "C98–Ta74": 2.22}, "bonded_neighbours_Å": {"Ta74": "N89 2.15, N90 2.22, N85 2.24, N86 2.29, N58 2.34, C98 2.22", "Ga97": "C106 2.00, C102 2.05, N86 2.26"}, "bader_charges_e": {"Ta74": 2.1, "Ga97": 0.81, "C98": -0.41, "sum over the atoms from the gas": -0.66}, "moments_muB": {"cell": 0.25, "Ta74": 0.01, "Ga97": -0.01, "C98": 0.0}, "work_function_eV": 3.46, "dipole_e_Å": 0.23, "other_bonds_since_the_reactants": "Ta75–C102, Ta75–H105 and N86–Ga97 formed"}]}, "structures": {"about": "Positions in Å of the reacting groups and the atoms that hold them, with the vacuum along +z. The slab is periodic in its plane, so two bonded atoms may be printed a cell apart. The minima and saddles are r²SCAN+rVV10's."}, "notes_on_the_results": {"doubts": ["The program warned of the electronic state or energy of the lowest product (changed order, unconfirmed state).", "By the adsorbed complex, Ta33–N96 parted too. The equation doesn't show that, and the energies include it.", "The program warned of the electronic state or energy of the path's start (changed order, unconfirmed state).", "The program warned of the electronic state or energy of intermediate 1 (unconfirmed state).", "The program warned of the electronic state or energy of the saddle (changed order, unconfirmed state).", "The program warned of the electronic state or energy of the path's end (changed order, unconfirmed state).", "The program warned of the electronic state or energy of the adsorbed complex (changed order, unconfirmed state)."]}, "run_times": ["search for the step's paths with the learned potential PET-MAD and D3(BJ) (109 atoms): 3,983 s on 16 vCPUs (AMD EPYC).", "first guesses at the step's saddles with the learned potential PET-MAD and D3(BJ) (109 atoms): 408 s on 16 vCPUs (AMD EPYC).", "searches for saddles and their ends with a learned potential, and not DFT, 3 runs (109 atoms): 31 to 150 s each on one shared H100.", "turning groups about their bonds, with no energies: 2 s on 4 vCPUs (Intel Xeon).", "relaxations with a learned potential, and not DFT, 2 runs (109 atoms): 49 to 75 s each on one shared H100.", "checks of the proposed structures with the learned potential PET-MAD and D3(BJ), 2 runs (109 atoms): 23 to 358 s each on 8 vCPUs (AMD EPYC, Intel Xeon).", "r²SCAN+rVV10 relaxation in our DFT code, with the learned potential PET-MAD choosing the steps (96 atoms): 618 s on 16 vCPUs (AMD EPYC).", "a run of our DFT code that needed more memory (96 atoms): 10,564 s on 16 vCPUs (AMD EPYC).", "r²SCAN+rVV10 single point in our DFT code, with a search for lower electronic states, 12 runs (96 to 109 atoms): 1,960 to 5,303 s each on 32 vCPUs (AMD EPYC, Intel Xeon, Intel Xeon 6975P-C).", "r²SCAN+rVV10 relaxation of a molecule in our DFT code, with the learned potential PET-MAD choosing the steps (13 atoms): 26 s on 8 vCPUs (AMD EPYC).", "r²SCAN+rVV10 single point of a molecule in our DFT code, with a search for lower electronic states (13 atoms): 27 s on 8 vCPUs (AMD EPYC).", "r²SCAN+rVV10 search for saddles and their ends in our DFT code, with the learned potential PET-MAD choosing the steps (109 atoms): 55,904 s on 32 vCPUs (AMD EPYC).", "r²SCAN+rVV10 relaxation in our DFT code, with the learned potential PET-MAD choosing the steps, 7 runs (109 atoms): 3,304 to 13,784 s each on 32 vCPUs (AMD EPYC, Intel Xeon).", "search for the lowest product with the learned potential PET-MAD and D3(BJ) (109 atoms): 371 s on 16 vCPUs (Intel Xeon).", "rev-vdW-DF2 single point in our DFT code, with a search for lower electronic states, 2 runs (96 to 109 atoms): 356 to 941 s each on 32 vCPUs (AMD EPYC, AMD EPYC 9755).", "RPBE single point in our DFT code, with a search for lower electronic states, 2 runs (96 to 109 atoms): 631 to 2,392 s each on 32 vCPUs (AMD EPYC, AMD EPYC 9755).", "rev-vdW-DF2 single point of a molecule in our DFT code, with a search for lower electronic states (13 atoms): 32 s on 8 vCPUs (Intel Xeon).", "RPBE single point of a molecule in our DFT code, with a search for lower electronic states (13 atoms): 15 s on 8 vCPUs (AMD EPYC).", "rev-vdW-DF2 single points on 3 structures in our DFT code, with a search for lower electronic states (109 atoms): 2,264 s on 32 vCPUs (Intel Xeon 6975P-C).", "RPBE single points on 3 structures in our DFT code, with a search for lower electronic states (109 atoms): 3,766 s on 32 vCPUs (Intel Xeon).", "r²SCAN+rVV10 force constants by finite differences in our DFT code, 3 runs (109 atoms): 9,092 to 17,856 s each on 32 vCPUs (AMD EPYC, Intel Xeon 6975P-C).", "r²SCAN+rVV10 force constants by finite differences in our DFT code (13 atoms): 409 s on 8 vCPUs (Intel Xeon).", "r²SCAN+rVV10 force constants by finite differences in our DFT code (96 atoms): 2,575 s on 16 vCPUs (Intel Xeon)."]}